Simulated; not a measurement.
{"formula": "Dy2Co3Si5", "space_group": "C2/c", "property": "relaxed structure and formation energy", "method": {"name": "r²SCAN", "program": "our DFT code", "known_error": "On magnetic metals in our tests, it missed measured formation enthalpies by 0.08 eV per atom and volumes by 2% on average. Its competing phases and elements may have used one too. Put on one zero, their energies agreed within 0.13 meV per atom in nine of ten, but about one magnetic run in fifty ended in another state."}, "notes": ["A learned potential took the relaxation's first steps, and DFT finished it. No distortion of lower symmetry was looked for, except any that an order of spins or orbitals brings, so the crystal may be unstable against one.", "The hull is built from a list of measured and predicted phases of these elements, in the same method. Most of those were relaxed by a learned potential and then loosely by DFT, which in a few left the potential's cell as it was.", "The states at the Fermi level are averaged over about 0.1 eV.", "A label such as Co1 counts that element's sites, in the structure's order.", "The formation energy is relative to hcp Dy (taken without spin, though weak 5d moments would lower it by about 20 meV per atom), ferromagnetic fcc Co (lower in r²SCAN than its usual form) and diamond Si.", "Dy is calculated as trivalent, with its 4f electrons held in the core, so their moment and levels are left out. Its PAW file is pslibrary's, regenerated with an added f projector that was set by agreement with VASP.", "Holding 4f in the core leaves false steps in formation energy from one lanthanide to the next. The energy above the hull mostly cancels these steps. r²SCAN puts the magnetic metals Cr, Fe and Co too low in energy beside many of their compounds, so one that has been made can seem unstable, most of all where that element is among its competing phases. In our tests, the formation energies of CoSb, Co₂P, Zr₂Co, HfCo₂, FeGe, FeSi and Cr₃Si lay about 0.1 to 0.2 eV per atom above measured ones, but those of Pt's alloys with Cr or Fe (CrPt₃, FePt, FePt₃ and Fe₃Pt) lay about as far below. A frozen 4f shell overstates the lanthanides' contraction. In our r²SCAN tests against measured cells, insulators' volumes were typically 2% too large with Pr or Nd and 1 to 2% too small with Dy to Tm, against 0.5% too large with Y, La or Lu.", "r²SCAN can give a metal moments that are too large, or that the real one lacks, and can choose the wrong order."], "structure": {"cell": {"a": 10.678, "b": 11.351, "c": 5.473, "beta": 118.67}, "sites": [["Dy", "8f", 0.2341, 0.1353, 0.236], ["Co", "4e", 0, 0.5041, 0.25], ["Co", "8f", 0.0992, 0.1378, 0.6276], ["Si", "4e", 0, 0.012, 0.25], ["Si", "4e", 0, 0.2685, 0.25], ["Si", "4e", 0, 0.7155, 0.25], ["Si", "8f", 0.1616, 0.4004, 0.1639]], "relaxed_in": "r²SCAN", "before_relaxation": {"source": "a calculated one from the Materials Project", "space_group": "C2/c", "cell": {"a": 10.679, "b": 11.351, "c": 5.473, "beta": 118.69}, "sites": [["Dy", "8f", 0.2339, 0.1355, 0.2359], ["Co", "4e", 0, 0.5039, 0.25], ["Co", "8f", 0.099, 0.1379, 0.6268], ["Si", "4e", 0, 0.0116, 0.25], ["Si", "4e", 0, 0.2696, 0.25], ["Si", "4e", 0, 0.7152, 0.25], ["Si", "8f", 0.1617, 0.4005, 0.1639]]}}, "values": {"formation_energy_eV_per_atom": -0.728, "energy_above_hull_meV_per_atom": 0, "band_gap_eV": 0.0, "states_at_fermi_level_per_eV_per_atom": 0.32, "unenhanced_sommerfeld_coefficient_mJ_per_K2_per_mol_of_atoms": 0.75, "density_g_per_cm3": 7.33, "volume_Å3_per_atom": 14.55, "magnetic_order_without_4f_moments": "antiferromagnetic", "kind_of_order_is_decided_in_this_method": true, "net_moment_without_4f_moments_μB_per_formula_unit": 0.0, "dimensions_of_bonding": 3, "is_polar": false, "nearest_neighbours_Å": {"Co–Si": 2.24, "Dy–Si": 2.84}, "neighbours": {"Dy": "10 Si at 2.84 to 3.13 Å and 5 Co at 2.93 to 3.17 Å", "Co1": "6 Si at 2.32 to 2.67 Å, 2 Co at 2.74 Å and 2 Dy at 3.17 Å", "Co2": "5 Si at 2.24 to 2.34 Å, 4 Dy at 2.93 to 3.13 Å and 1 Co at 3.00 Å", "Si1": "4 Co (2 at 2.27 and 2 at 2.31 Å), 3 Si (2 at 2.75 and 1 at 2.91 Å) and 4 Dy (2 at 2.90 and 2 at 3.12 Å)", "Si2": "3 Co (2 at 2.34 and 1 at 2.67 Å), 4 Si (2 at 2.49 and 2 at 2.74 Å) and 4 Dy (2 at 2.95 and 2 at 3.08 Å) [1 more Si at 2.91 Å]", "Si3": "3 Co (2 at 2.24 and 1 at 2.40 Å), 4 Si (2 at 2.47 and 2 at 2.74 Å) and 4 Dy (2 at 2.95 and 2 at 3.13 Å)", "Si4": "3 Co (1 at 2.28, 1 at 2.32 and 1 at 2.35 Å), 2 Si at 2.47 and 2.49 Å and 4 Dy at 2.84 to 3.08 Å"}, "shortest_distances_of_other_pairs_Å": {"Dy–Dy": 3.78}, "lowest_mixture_of_other_formulas": [{"formula": "DyCoSi2", "space_group": "P2_1/m", "share_of_atoms": 0.6, "formation_energy_eV_per_atom": -0.765, "structure_is_by_analogy": true}, {"formula": "DyCo2Si2", "space_group": "I4/mmm", "share_of_atoms": 0.25, "formation_energy_eV_per_atom": -0.773, "structure_is_from": "the Materials Project"}, {"formula": "CoSi2", "space_group": "Fm-3m", "share_of_atoms": 0.15, "formation_energy_eV_per_atom": -0.401, "structure_is_from": "the Materials Project"}], "energy_above_that_mixture_meV_per_atom": -16}, "measured": ["Measured: volume 14.69 Å³/atom (diffraction)."], "notes_on_the_results": {"notes": ["Another structure of this formula, one from the Materials Project in space group Ibam, lies 5 meV per atom above the crystal, which counts as a tie, and has nearly the same volume.", "The relaxed crystal is itself among the listed phases, one from the Materials Project, and the Materials Project or the COD lists a sample in its space group."]}, "run_times": {"relaxation_and_ground_state": ["The learned potential PET-OMat, first guess at the structure, which DFT may not use (20 atoms): 12 s on 4 vCPUs (AMD EPYC).", "Our DFT code, r²SCAN single point (20 atoms, 36 k-points, spin-polarised): 21 s on 4 vCPUs (AMD EPYC).", "Our DFT code, r²SCAN single point, 10 runs: from 12 s (20 atoms, 168 k-points, light settings) to 85 s (40 atoms, 180 k-points, spin-polarised) on 16 vCPUs (AMD EPYC), summing to 7.3 min.", "Our DFT code, r²SCAN relaxation, 2 runs (spin-polarised): 49 s (20 atoms, 144 k-points, 6 steps) and 2.8 min (40 atoms, 180 k-points, 3 steps) on 16 vCPUs (AMD EPYC).", "Our DFT code, r²SCAN single point, 5 runs (spin-polarised, light settings): from 1.8 min (40 atoms, 96 k-points) to 5.2 min (20 atoms, 168 k-points) on 16 vCPUs (AMD EPYC), summing to 17 min.", "Our DFT code, r²SCAN single point with band energies (40 atoms, 180 k-points, bands at 138 k-points, spin-polarised): 3.4 min on 16 vCPUs (AMD EPYC).", "Together these used 8.5 vCPU-hours."]}}